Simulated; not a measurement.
{"formula": "MgZnSe2", "space_group": "P3m1", "property": "point defect", "of": {"defect": "Al on Mg's site"}, "method": {"name": "DD-RSH-CAM supercell at one k-point, with the atoms held where r²SCAN+rVV10 left them after a search in PBEsol, and corrected for its size", "program": "VASP 6.6.1, with our DFT code for the band gap and the permittivities, and pydefect 0.10.1 for the correction", "known_error": "Seventeen donors' levels were 0.19 eV from measured ones on average, but the six deeper than 0.1 eV were 0.4 off and the worst 1.7."}, "notes": ["Charges from +1 to −1 were calculated, in a supercell of 48 atoms whose images lie 10.6 Å apart. There, at one mean-value k-point, away from Γ, VASP relaxed twelve defect structures with PBEsol, and then, with r²SCAN+rVV10, the best at each charge that the defect held. A relaxation stops, often at its first step in the second functional, once it is predicted to gain under 4 meV more in the first or 8 meV in the second, and that gain is counted. One that runs out of steps may have up to 50 meV left. The size correction (after Kumagai and Oba) uses a static permittivity of 8.0 to 8.1 by axis.", "Only the nearest neighbours are listed, so longer bonds may be left out.", "A shallow level's depth isn't the hybrid's own, since the model takes its mass and permittivity from the study in r²SCAN.", "The remaining notes are on the crystal's structure and ground state.", "The gap in r²SCAN+rVV10 is typically 20 to 30% too narrow, by our tests."], "caution": "Some of these results are doubtful; see the notes after them.", "structure": {"cell": {"a": 4.086, "c": 6.706}, "sites": [["Mg", "1a", 0, 0, 0], ["Zn", "1b", "1/3", "2/3", 0.4989], ["Se", "1a", 0, 0, 0.6157], ["Se", "1b", "1/3", "2/3", 0.1341]], "relaxed_in": "r²SCAN+rVV10", "starting_structure": "a calculated one from the Open Quantum Materials Database"}, "values": {"host_band_gap_eV": 3.59, "stable_charges": [1, 0], "transition_levels": [{"charges": "+1/0", "above_valence_band_eV": 3.56, "below_conduction_band_eV": 0.04, "kind": "shallow donor"}]}, "ground_state": {"method": "r²SCAN+rVV10", "program": "our DFT code", "energy_above_hull_meV_per_atom": 33, "magnetic_order": "none"}, "notes_on_the_results": {"notes": ["VASP then ran DD-RSH-CAM on three of the defect's structures and on the perfect cell, with the atoms held. Those are the states that were stable in r²SCAN or might become so, and the hybrid hasn't tested any other charge. The valence-band top is the perfect cell's highest level, moved by r²SCAN's step from its k-point to the true top, and the gap of 3.6 eV is DD-RSH-CAM's by our DFT code. DD-RSH-CAM's share of exact exchange falls from 100% at short range to 19% at long range, which is the inverse of the crystal's electronic permittivity, and is half way between at 0.4 Å.", "As the Fermi level rises through the gap, the defect's charge goes from +1 to 0. (+1/0) is shallow: no deeper state of its electron was found, and a hydrogen-like model with a calculated band mass of 0.17 free-electron masses binds it by roughly 0.035 eV. No negative state was found to be stable in the gap (though the crossing (+1/−1) lies only 0.18 eV inside the conduction band).", "Counting from the valence-band top, the study from r²SCAN+rVV10's energies, in HSE06's gap of 2.8 eV, has (+1/0) shallow, about 0.035 eV from the conduction-band bottom by a hydrogen-like model.", "At a charge of +1, it has 4 Se at 2.40 to 2.45 Å, where Mg had 4 Se at 2.52 to 2.58 Å.", "At a charge of −1, DD-RSH-CAM leaves a force of 0.8 eV/Å, net of any in the perfect cell, on an atom of a localised state that misses being stable by 0.39 eV, so that state might gain up to some tenths of an eV by relaxing.", "The remaining notes are on the crystal's structure and ground state.", "Another structure of this formula, one from Alexandria in space group Pna2_1, lies 9 meV per atom below the crystal."]}, "run_times": {"this_property": ["Our DFT code, r²SCAN DFPT permittivity and Born charges with their ground state (4 atoms, 196 k-points, further k-points of its own for the field's response): 31 s on 4 vCPUs (AMD EPYC).", "Our DFT code, RPA@r²SCAN dielectric matrix at one q-point with its ground state (4 atoms, 9 k-points, 870 empty bands, 150 eV screening cutoff): 16 s on 4 vCPUs (AMD EPYC).", "Our DFT code, DD-RSH-CAM single point (4 atoms, 144 k-points): 17 s on 16 vCPUs (AMD EPYC).", "Our DFT code, r²SCAN single point, 2 runs (4 atoms): 5 s (450 k-points) and 6 s (144 k-points) on 4 vCPUs (AMD EPYC).", "Our DFT code, r²SCAN single point with band energies, 2 runs (4 atoms, 144 k-points): 4 s (bands at 4 k-points) and 6 s (bands at 82 k-points) on 4 vCPUs (AMD EPYC).", "Our DFT code, HSE06 single point (4 atoms, 144 k-points): 14 s on 16 vCPUs (AMD EPYC).", "Our DFT code, r²SCAN single point with band energies (4 atoms, 240 k-points, bands at 4 k-points): 7 s on 4 vCPUs (AMD EPYC).", "Our DFT code, r²SCAN DFPT Γ-point phonons, permittivity and Born charges with their ground state (4 atoms, 196 k-points, further k-points of its own for the field's response): 58 s on 4 vCPUs (AMD EPYC).", "pydefect, finite-size charge corrections, 14 runs: 2 to 3 s each on 4 vCPUs (AMD EPYC), summing to 33 s.", "Its runs, timed or not, include those on the perfect crystal, and the semilocal search for the defect's structures."]}}